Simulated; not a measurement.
{"formula": "OsO2F3", "space_group": "Pc", "property": "spin–orbit splittings at the band edges", "method": {"name": "r²SCAN with spin–orbit coupling", "program": "dft", "known_error": "In our tests on 11 semiconductors with no atom heavier than tellurium, r²SCAN's split-off energies were typically 5% under the measured ones (in Carrier and Wei, arXiv:cond-mat/0403409), while its gaps are usually too narrow, and its spin splittings have had only one test against measurement (Sakano et al., arXiv:1205.3005)."}, "notes": ["The bands, and so the gap, were made self-consistent with spin–orbit coupling, with no atom moved.", "Coordinates of k are in the reciprocal axes of the conventional cell."], "caution": "Some of these results are doubtful; see the notes after them.", "structure": {"cell": {"a": 5.317, "b": 4.922, "c": 11.917, "beta": 99.42}, "sites": [["Os", "2a", 0, 0.0072, 0], ["Os", "2a", 0.3797, 0.4727, 0.7201], ["O", "2a", 0.4343, 0.3591, 0.3444], ["O", "2a", 0.516, 0.1682, 0.7511], ["O", "2a", 0.5797, 0.3777, 0.1429], ["O", "2a", 0.7659, 0.1248, 0.5572], ["F", "2a", 0.0482, 0.3608, 0.733], ["F", "2a", 0.1318, 0.1994, 0.1479], ["F", "2a", 0.2199, 0.3177, 0.5517], ["F", "2a", 0.3094, 0.1308, 0.9648], ["F", "2a", 0.8462, 0.3283, 0.9403], ["F", "2a", 0.9332, 0.1431, 0.3546]], "relaxed_in": "r²SCAN+rVV10", "starting_structure": "a measured one from the Crystallography Open Database"}, "values": {"r²SCAN_gap_without_the_coupling_eV": 0.97, "r²SCAN_gap_with_the_coupling_eV": 0.95, "valence_top_at": "near k = (0.5, 0.04, 0)", "conduction_bottom_at": "near k = (0.5, 0.04, 0)", "valence_spin_splitting_meV": 6, "valence_spin_splitting_coefficient_α_eV_Å": 0.06, "conduction_spin_splitting_meV": 11, "conduction_spin_splitting_coefficient_α_eV_Å": 0.1}, "ground_state": {"method": "r²SCAN+rVV10", "program": "dft", "energy_above_hull_meV_per_atom": 22, "magnetic_order": "none"}, "notes_on_the_results": {"notes": ["r²SCAN's gap with the coupling, 0.95 eV, is well under HSE06's with spin–orbit coupling, 2.35, which can make the spin splittings many times too large.", "Without the coupling, neither edge is a threefold level that lies clear of the other bands, so no split-off energy is given.", "Spins at the valence edge: the band's two branches lie 6.0 meV apart. The edge lies 0.053 Å⁻¹ from the zone-boundary point k = (0.5, 0, 0), where time reversal makes them meet, and 1.7 meV higher than the band there. Near that point they part by 2αk, with a linear coefficient α of 0.06 eV Å along [0 1 0] and next to nothing across it. The spins keep mostly to one axis, roughly along [0 0 1]. Their component along it makes up 97% of their squared length, with each direction of k weighted by its splitting squared. Rashba's pattern makes up 52% of the spins' squared length, with the same weights.", "Spins at the conduction edge: the band's two branches lie 11 meV apart. The edge lies 0.053 Å⁻¹ from the zone-boundary point k = (0.5, 0, 0), where time reversal makes them meet, and 2.9 meV lower than the band there. Near that point they part by 2αk, with a linear coefficient α of 0.10 eV Å roughly across [2 0 −3] and next to nothing along it. The spins mix Rashba's pattern with Dresselhaus's. Their component along any one axis makes up at most 68% of their squared length, with each direction of k weighted by its splitting squared. But the spin–orbit field that splits the branches keeps less to one axis than the spins do, since they follow it more fully along some axes than along others. The field's share, which is the largest α² over the sum of α² along α's three principal axes, is 54%, and counts as the overall share. Rashba's pattern makes up 62% of the spins' squared length, with the same weights.", "The remaining notes are on the crystal's structure and ground state.", "Its volume ends 5% smaller than in the measured structure from which it began. The calculation leaves out thermal and zero-point expansion.", "At its size, the gap in r²SCAN+rVV10 is typically 20 to 40% too narrow, by our tests, and can be under half the real one."]}, "run_times": {"this_property": ["r²SCAN single point (24 atoms, 32 k-points): 14 s on 4 vCPUs (AMD EPYC).", "r²SCAN single point (24 atoms, 120 k-points): 13 s on 16 vCPUs (AMD EPYC).", "r²SCAN single point with band energies, 2 runs (24 atoms, 80 k-points): 14 s (bands at 25 k-points) and 28 s (bands at 134 k-points) on 16 vCPUs (AMD EPYC).", "r²SCAN+SOC single point with band energies (24 atoms, 50 k-points, with a search for the band edges over many further k-points): 96 s on 16 vCPUs (AMD EPYC).", "Together these used 41 vCPU-minutes."]}}